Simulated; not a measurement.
{"formula": "C13H9ClN4OS", "space_group": "P-1", "property": "band gap", "method": {"name": "HSE06, without phonons or spin–orbit coupling, but for the values that name the coupling", "program": "dft", "known_error": ""}, "notes": ["Coordinates of k are in the reciprocal axes of the conventional cell."], "structure": {"cell": {"a": 6.167, "b": 7.824, "c": 13.912, "alpha": 85.85, "beta": 77.84, "gamma": 68.73}, "sites": [["C", "2i", 0.0399, 0.0628, 0.1293], ["C", "2i", 0.0388, 0.7202, 0.0101], ["C", "2i", 0.0541, 1.0102, 0.7851], ["C", "2i", 0.0578, 0.3952, 0.6298], ["C", "2i", 0.1179, 0.8083, 0.9219], ["C", "2i", 0.1615, 0.2289, 0.49], ["C", "2i", 0.195, 0.3425, 0.8693], ["C", "2i", 0.2887, 0.3893, 0.6233], ["C", "2i", 0.3618, 0.7611, 0.886], ["C", "2i", 0.3525, 0.4817, 0.6975], ["C", "2i", 0.3981, 0.2129, 0.4749], ["C", "2i", 0.4351, 0.8426, 0.7997], ["C", "2i", 0.4609, 0.2952, 0.544], ["H", "2i", 0.0815, 0.5322, 0.3097], ["H", "2i", 0.0633, 0.8903, 0.257], ["H", "2i", 0.2303, 0.0218, 0.1039], ["H", "2i", 0.2045, 0.6, 0.7319], ["H", "2i", 0.3571, 0.7123, 0.4631], ["H", "2i", 0.3766, 0.1926, 0.2308], ["H", "2i", 0.4896, 0.6608, 0.9235], ["H", "2i", 0.5013, 0.5246, 0.6642], ["H", "2i", 0.4746, 0.8619, 0.588], ["O", "2i", 0.1968, 0.2274, 0.9473], ["N", "2i", 0.0058, 0.6849, 0.4357], ["N", "2i", 0.0185, 0.5459, 0.1365], ["N", "2i", 0.1691, 0.5875, 0.0576], ["N", "2i", 0.2862, 0.9642, 0.7489], ["S", "2i", 0.4628, 0.3288, 0.7968], ["Cl", "2i", 0.0747, 0.1306, 0.4028]], "relaxed_in": "r²SCAN+rVV10", "starting_structure": "a measured one from the Crystallography Open Database"}, "values": {"band_gap_eV": 3.5, "gap_type": "indirect", "valence_top_at": "Γ", "conduction_bottom_at": "zone-boundary point k = (0.5, 0, 0)", "least_direct_gap_eV": 3.58, "least_direct_gap_at": "zone-boundary point k = (0.5, 0, 0)", "band_gap_with_spin_orbit_eV": 3.5}, "ground_state": {"method": "r²SCAN+rVV10", "program": "dft", "energy_above_hull_meV_per_atom": 325, "band_gap_eV": 2.72, "magnetic_order": "none"}, "notes_on_the_results": {"notes": ["Spin–orbit coupling doesn't change the gap in r²SCAN on this structure, and so is taken not to change HSE06's.", "The remaining notes are on the crystal's structure and ground state.", "Its volume ends 7% smaller than in the measured structure from which it began. The calculation leaves out thermal and zero-point expansion."]}, "run_times": {"this_property": ["HSE06 single point with band energies (58 atoms, 18 k-points, bands at 6 k-points): 26 s on 32 vCPUs (AMD EPYC).", "r²SCAN single point, 2 runs (58 atoms): 12 s (18 k-points) and 42 s (80 k-points) on 16 vCPUs (Intel Xeon).", "r²SCAN single point with band energies, 3 runs (58 atoms, 18 k-points): from 25 s (bands at 44 k-points) to 52 s (bands at 109 k-points) on 16 vCPUs (Intel Xeon), summing to 1.7 min.", "r²SCAN+SOC single point with band energies (58 atoms, 18 k-points, with a search for the band edges over many further k-points): 43 s on 16 vCPUs (Intel Xeon).", "Together these used 67 vCPU-minutes.", "Of these, the runs added for a study of the band edges with spin–orbit coupling (methods run: r²SCAN, r²SCAN+SOC) used 53 vCPU-minutes.", "A calculation may also rest on runs that weren't added for it."]}}